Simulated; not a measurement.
{"formula": "Sr2VN3", "space_group": "C2/c", "property": "point defect", "of": {"defect": "N vacancy", "site": ["N", "8f", 0.2239, 0.3399, 0.3666]}, "method": {"name": "HSE06 supercell at one k-point, with the atoms held where r²SCAN left them after a search in PBEsol, and corrected for its size", "program": "VASP 6.6.1, with our DFT code for the band gap and the permittivities, and pydefect 0.10.1 for the correction", "known_error": "Seven anion vacancies' levels were 0.5 eV from measured ones on average."}, "notes": ["Only the nearest neighbours are listed, so longer bonds may be left out.", "The remaining notes are on the crystal's structure and ground state.", "The gap in r²SCAN is typically 20 to 30% too narrow, by our tests."], "caution": "Some of these results are doubtful; see the notes after them.", "structure": {"cell": {"a": 5.703, "b": 10.987, "c": 12.296, "beta": 90.75}, "sites": [["Sr", "8f", 0.2456, 0.1109, 0.4228], ["Sr", "8f", 0.2464, 0.1973, 0.8539], ["V", "8f", 0.2449, 0.4978, 0.3359], ["N", "4e", 0, 0.0237, 0.25], ["N", "4e", 0, 0.5516, 0.25], ["N", "8f", 0.2239, 0.3399, 0.3666], ["N", "8f", 0.2394, 0.0894, 0.0467]], "relaxed_in": "r²SCAN", "starting_structure": "a calculated one from the Materials Project"}, "values": {"host_band_gap_eV": 2.54, "stable_charges": null, "transition_levels": [{"charges": "+3/+1", "above_valence_band_eV": 0.87, "below_conduction_band_eV": 1.67}, {"charges": "+1/0", "above_valence_band_eV": null, "below_conduction_band_eV": null}]}, "ground_state": {"method": "r²SCAN", "program": "our DFT code", "energy_above_hull_meV_per_atom": 0, "magnetic_order": "none"}, "notes_on_the_results": {"notes": ["Charges from +3 to +1 were calculated, in a supercell of 72 atoms whose images lie 10.2 Å apart. There, at one mean-value k-point, away from Γ, VASP relaxed eight defect structures with PBEsol, and then, with r²SCAN, the best at each charge that the defect held. A relaxation stops, often at its first step in the second functional, once it is predicted to gain under 4 meV more in the first or 8 meV in the second, and that gain is counted. One that runs out of steps may have up to 50 meV left. The size correction (after Kumagai and Oba) uses a static permittivity of 15 to 25 by axis. Of three sites it is on the one that is lowest at a charge of +3, by 1.92 and 2.02 eV in PBEsol. Its other charges were started only there, and on another site its levels may differ. Of the four sites that N has, only three were calculated.", "VASP then ran HSE06 on three of the defect's structures and on the perfect cell, with the atoms held. Those are the states that were stable in r²SCAN or might become so, and the hybrid hasn't tested any other charge. The valence-band top is the perfect cell's highest level, moved by r²SCAN's step from its k-point to the true top, and the gap of 2.5 eV is HSE06's by our DFT code.", "The study in r²SCAN has these doubts. No charge more negative than +1 was calculated. The defect may rearrange again to take more carriers, so which of those are stable isn't known. The hybrid ran only on its structures, so a level beside a charge of 0 isn't settled here either.", "As the Fermi level rises through the gap, the defect's charge seems to go from +3 to +1, then 0. (+3/+1) lies 0.87 eV above the valence-band top and 1.67 eV below the conduction-band bottom. It takes more than one electron at once, but there the charge +2 lies 0.06 eV higher, so near that a negative U isn't shown. (+1/0) isn't settled: at a charge of 0, its electron might trap itself in so polar a crystal, and no distortion that would trap it was calculated. It isn't known whether the defect can turn negative.", "Counting from the valence-band top, the study from r²SCAN's energies, in the same gap, has (+3/+1) at 0.88 eV; (+1/0) not settled. Not all of that study's levels are settled.", "At a charge of +3, one N atom nearby moves 2.0 Å, to lie between two empty sites, and then has 2 V at 1.90 Å and 2 Sr at 2.60 Å. At a charge of +1, its nearest V (at first 1.78 Å away) moves about 0.15 Å outwards.", "HSE06 often makes so wide a gap too narrow, by a few tenths of an eV or, in the widest, by over 2 eV, so levels may lie further from one edge or both than is given, and one just inside the true gap may be missed."]}, "run_times": {"this_property": ["Our DFT code, r²SCAN single point (24 atoms, 30 k-points): 16 s on 4 vCPUs (AMD EPYC).", "Our DFT code, HSE06 single point with band energies (24 atoms, 30 k-points, bands at 5 k-points): 4.6 min on 16 vCPUs (AMD EPYC).", "Our DFT code, r²SCAN single point with band energies (24 atoms, 75 k-points, bands at 4 k-points): 12 s on 16 vCPUs (AMD EPYC).", "Our DFT code, r²SCAN DFPT Γ-point phonons, permittivity and Born charges with their ground state (24 atoms, 48 k-points, further k-points of its own for the field's response): 99 s on 16 vCPUs (AMD EPYC).", "pydefect, finite-size charge corrections, 14 runs: 2 to 3 s each on 4 vCPUs, summing to 33 s.", "Its runs, timed or not, include those on the perfect crystal, and the semilocal search for the defect's structures."]}}